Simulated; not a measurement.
{"formula": "HfRuSn", "space_group": "Pnma", "property": "optical response and colour of a metal", "method": {"name": "r²SCAN", "program": "dft", "known_error": "In our tests on 21 metals, its reflectance near 633 nm missed the measured one by 4 percentage points in the median, but by 19 to 28 in copper, TiN and AuAl₂, and in an earlier test by 38 in VN."}, "notes": ["The spectrum is that of independent particles, without local fields or spin–orbit coupling. The free electrons' damping isn't calculated, but taken as 0.1 eV. The transitions between bands are smeared by 0.1 eV, and their lifetimes, which would smooth peaks and dips, are left out.", "A reflectance is a flat surface's at normal incidence, and the colour is that of its mirror reflection in daylight. They and ε are means over polarisations. The film is free-standing and has that mean ε, and the sunlight is AM1.5G. The sphere is far smaller than the wavelength, and a value for a range is a mean over photon energy."], "caution": "Some of these results are doubtful; see the notes after them.", "values": {"unscreened_plasma_energy_of_free_electrons_eV": null, "polarisation_of_plasmon_and_onset": "none, as they are those of the mean ε", "lowest_plasmon_eV": null, "interband_onset_eV": null, "reflectance_percent": {"450 nm": 47, "550 nm": 50, "633 nm": 51, "650 nm": 51}, "permittivity_at_633_nm": {"ε1": 7.7, "ε2": 22}, "interband_ε2": {"0.5 eV": 29, "0.75 eV": 26, "1 eV": 28, "1.25 eV": 31, "1.5 eV": 26, "2 eV": 22, "3 eV": 16, "5 eV": 10}, "colour_CIELAB": {"L*": 76, "a*": 1, "b*": 3, "C*": 3}, "sunlight_absorbed_by_an_opaque_piece_percent": 48, "daylight_through_a_10_nm_film_percent": 23, "width_of_hyperbolic_range_eV": 0.0, "absorption_of_a_small_sphere_in_water_um2_per_um3": {"400 to 700 nm": 12, "700 to 1350 nm": 3.7}, "mean_interband_ε2_from_800_to_2500_nm": 28}, "structure": {"cell": {"a": 6.685, "b": 4.535, "c": 7.573}, "sites": [["Hf", "4c", -0.0099, 0.25, 0.2325], ["Ru", "4c", 0.1514, 0.25, 0.5578], ["Sn", "4c", 0.2531, 0.25, 0.9002]], "relaxed_in": "r²SCAN", "starting_structure": "a guess, made by putting other elements into a known structure and scaling its cell"}, "ground_state": {"method": "r²SCAN", "program": "dft", "energy_above_hull_meV_per_atom": 137, "magnetic_order": "none"}, "notes_on_the_results": {"notes": ["In this method it is a semimetal, whose few free carriers depend on how the Fermi level is smeared. Their plasma energy comes out about 1.3 eV (1.5 along a, 1.1 along b and 1.3 along c), which is too rough to count as a value, and the plasmon gets none either.", "Up to 8 eV, the mean ε₂ of the transitions between bands has a local peak of 31 at 1.2 eV. It is already over 1 at 0.3 eV, the lowest energy that is looked at, so no onset is given.", "At 633 nm, depending on the polarisation, it reflects 54% along a, 49% along b and 51% along c, a contrast of 6 points by the unrounded values.", "The absorption of a small sphere of it in water has no strong, clear peak between 0.5 and 5 eV, but rises to 47 μm² per μm³ by 5 eV. The sphere's plasmon needs ε₁ near −3.5 and a small ε₂.", "From 4.94 eV to 5.97 eV, ε₁ is negative for one polarisation and positive for another, and that is the widest of several such stretches. But to count as hyperbolic it has to be larger in size than ε₂ in both, and no such range is 0.05 eV wide. Within that stretch it comes nearest at 5.66 eV, where ε is 0.89 + 9.1i along a, 0.30 + 9.4i along b and −1.1 + 11i along c.", "The remaining notes are on the crystal's structure and ground state.", "The crystal's relaxation moved far from the starting structure."]}, "run_times": {"this_property": ["r²SCAN single point with independent-particle optics (12 atoms, 280 k-points, 140-point k-mesh for the optics, 220 bands, k·p interpolation between the k-points): 4.4 min on 4 vCPUs (Intel Xeon)."]}}